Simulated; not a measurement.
{"formula": "Nd2O2(O2)", "space_group": "C2/m", "property": "elastic stiffness", "method": {"name": "r²SCAN, from the stresses under strains of about 1% with the atoms relaxed, at 0 K", "program": "our DFT code", "known_error": "In our tests of r²SCAN on semiconductors and insulators without moments, the bulk modulus was typically 6% from the measured one (167 crystals), and the shear modulus 4%, mostly too high (57)."}, "notes": ["The constants are the independent ones, in Voigt's notation, with x along a and y in the plane of a and b.", "The first three moduli are a polycrystal's, as Hill's means of Reuss's and Voigt's bounds, and they give the sound speeds and the Debye temperature. The hydrostatic bulk modulus is a single crystal's, in the limit of zero pressure. The minimum conductivity is Cahill's estimate of what vibrations alone would carry in the same solid fully disordered, at high temperature, and isn't the crystal's.", "An elastically stable crystal can still have unstable vibrations.", "With 4f held in the core, any softening from those electrons' order or their response to a strain is left out. In our tests on 19 such crystals of trivalent lanthanides, eight of them elements, the bulk modulus was typically 4% from the measured one.", "The remaining notes are on the crystal's structure and ground state.", "Nd is calculated as trivalent, with its 4f electrons held in the core, so their moment and levels are left out. Its PAW file is pslibrary's, regenerated with an added f projector that was set by agreement with VASP.", "The gap in r²SCAN is usually too narrow, but the 4f levels that are left out, above all Pr's and Tb's, can really lie inside a wide gap, and make the real one narrower still."], "values": {"bulk_modulus_GPa": 142, "shear_modulus_GPa": 59.5, "young_modulus_GPa": 157, "poisson_ratio": 0.32, "elastically_stable": true, "elastic_constants_GPa": {"C11": 207, "C12": 126, "C13": 98.6, "C22": 225, "C23": 106, "C33": 195, "C44": 64.2, "C55": 79.2, "C66": 68.1, "C15": -12.2, "C25": 7.2, "C35": 22.1, "C46": 12.1}, "density_g_per_cm3": 6.69, "hydrostatic_bulk_modulus_GPa": 141, "bulk_modulus_bounds_GPa": [141, 143], "shear_modulus_bounds_GPa": [57.0, 62.0], "universal_anisotropy_index": 0.46, "bulk_over_shear_modulus": 2.39, "young_moduli_along_x_y_z_GPa": [120, 134, 127], "linear_compressibilities_along_x_y_z_per_TPa": [2.25, 1.73, 3.12], "longitudinal_sound_speed_km_per_s": 5.75, "transverse_sound_speed_km_per_s": 2.98, "mean_sound_speed_km_per_s": 3.34, "debye_temperature_K": 407, "minimum_lattice_thermal_conductivity_W_per_m_K": 1.1}, "structure": {"cell": {"a": 6.719, "b": 4.035, "c": 6.518, "beta": 97.93}, "sites": [["Nd", "4i", 0.1984, 0, 0.2311], ["O", "4i", 0.1525, 0, 0.8583], ["O", "4i", 0.4226, 0, 0.5714]], "relaxed_in": "r²SCAN", "starting_structure": "a calculated one from the Materials Project"}, "ground_state": {"method": "r²SCAN", "program": "our DFT code", "energy_above_hull_meV_per_atom": 0, "magnetic_order_without_4f_moments": "none"}, "run_times": {"this_property": ["Our DFT code, r²SCAN relaxation in a fixed cell for the elastic constants, 5 runs (6 atoms, 240 k-points): from 11 s (1 step) to 23 s (5 steps) on 4 vCPUs (AMD EPYC), summing to 95 s.", "Our DFT code, r²SCAN relaxation in a fixed cell for the elastic constants, 4 runs (6 atoms, 240 k-points, 5 steps): 11 to 13 s each on 16 vCPUs (AMD EPYC), summing to 50 s.", "Together these used 20 vCPU-minutes."]}}